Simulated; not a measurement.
{"formula": "Sc4In2O9", "space_group": "P-3c1", "property": "point defect", "of": {"defect": "interstitial O"}, "method": {"name": "HSE06 supercell at one k-point, with the atoms held where r²SCAN left them after a search in PBEsol, and corrected for its size", "program": "VASP 6.6.1, with our DFT code for the band gap and the permittivities, and pydefect 0.10.1 for the correction"}, "notes": ["Charges from +2 to −2 were calculated, in a supercell of 120 atoms whose images lie 10.8 Å apart. There, at one mean-value k-point, away from Γ, VASP relaxed 19 defect structures with PBEsol, and then, with r²SCAN, the best at each charge that the defect held. A relaxation stops, often at its first step in the second functional, once it is predicted to gain under 4 meV more in the first or 8 meV in the second, and that gain is counted. One that runs out of steps may have up to 50 meV left. The size correction (after Kumagai and Oba) uses a static permittivity of 15.8 to 17.3 by axis.", "Each charge's spin was chosen at a k-point that splits degenerate levels, and in PBEsol unless another came close there, so a higher one may be the true one. Only its likeliest places were calculated, so a lower one may have been missed. Only the nearest neighbours are listed, so longer bonds may be left out.", "The remaining notes are on the crystal's structure and ground state.", "The gap in r²SCAN is typically 20 to 30% too narrow, by our tests."], "caution": "Some of these results are doubtful; see the notes after them.", "values": {"host_band_gap_eV": 5.43, "stable_charges": [2, 1, 0, -2], "transition_levels": [{"charges": "+2/+1", "above_valence_band_eV": 0.26, "below_conduction_band_eV": 5.16}, {"charges": "+1/0", "above_valence_band_eV": 0.56, "below_conduction_band_eV": 4.87}, {"charges": "0/-2", "above_valence_band_eV": 2.99, "below_conduction_band_eV": 2.43}]}, "structure": {"cell": {"a": 5.382, "c": 14.412}, "sites": [["Sc", "4d", "1/3", "2/3", 0.022], ["Sc", "4d", "1/3", "2/3", 0.3116], ["In", "4c", 0, 0, 0.1426], ["O", "6f", 0.3069, 0, 0.25], ["O", "12g", 0.0339, 0.3764, 0.9177]], "relaxed_in": "r²SCAN", "starting_structure": "a calculated one from the Alexandria database"}, "ground_state": {"method": "r²SCAN", "program": "our DFT code", "energy_above_hull_meV_per_atom": 45, "magnetic_order": "none"}, "notes_on_the_results": {"notes": ["VASP then ran HSE06 on five of the defect's structures and on the perfect cell, with the atoms held. Those are the states that were stable in r²SCAN or might become so, and the hybrid hasn't tested any other charge. The valence-band top is the perfect cell's highest level, moved by r²SCAN's step from its k-point to the true top, and the gap of 5.4 eV is HSE06's by our DFT code.", "As the Fermi level rises through the gap, the defect's charge goes from +2 to +1, then 0, then −2. (+2/+1) lies 0.26 eV above the valence-band top and 5.16 eV below the conduction-band bottom. (+1/0) lies 0.56 eV above the valence-band top and 4.87 eV below the conduction-band bottom. (0/−2) lies 2.99 eV above the valence-band top and 2.43 eV below the conduction-band bottom. It takes more than one electron at once (negative U), and there the charge −1 lies 0.35 eV higher.", "Counting from the valence-band top, the study from r²SCAN's energies, in the same gap, has (+2/+1) at 0.36 eV; (+1/0) at 0.88 eV; (0/−2) at 2.82 eV.", "At a charge of −2, it has 3 Sc at 2.09 to 2.17 Å, 1 In at 2.25 Å and 3 O at 2.39 to 2.50 Å, and one O atom has moved 1.2 Å away from it. At a charge of 0, it has 1 O at 1.50 Å, and one O atom has moved 0.8 Å away from it. At a charge of +1, with one unpaired electron and 62% of the atoms' spin on two O, it has 1 O at 1.44 Å, and one O atom has moved 0.8 Å away from it. At a charge of +2, with two unpaired electrons and 58% of the atoms' spin on two O, it has 1 O at 1.38 Å.", "At a charge of +1, HSE06 leaves a force of 2.3 eV/Å, net of any in the perfect cell, on an atom, so that state might gain up to some tenths of an eV by relaxing.", "That near the valence-band top, and at so high a charge, (+2/+1) may not lie in the gap at all, given the error of the correction for the cell's size.", "In the study in r²SCAN, the last hole at a charge of +2 is bound hardly more deeply, if at all, than one that traps itself in the perfect crystal, which gains 0.41 eV with its self-interaction avoided. So it may belong or pass to the host, and that charge may not be stable. HSE06 often makes so wide a gap too narrow, by a few tenths of an eV or, in the widest, by over 2 eV, so levels may lie further from one edge or both than is given, and one just inside the true gap may be missed."], "on_the_method": {"known_error": "This sort of defect wasn't checked systematically, but donors' levels deeper than 0.1 eV were 0.3 eV from measured ones on average, and anion vacancies' 0.5 eV."}}, "run_times": {"this_property": ["Our DFT code, r²SCAN single point (30 atoms, 36 k-points): 14 s on 4 vCPUs (Intel Xeon).", "Our DFT code, HSE06 single point (30 atoms, 36 k-points): 87 s on 16 vCPUs (AMD EPYC).", "Our DFT code, r²SCAN single point with band energies (30 atoms, 72 k-points, bands at 4 k-points): 19 s on 4 vCPUs (AMD EPYC).", "Our DFT code, r²SCAN DFPT Γ-point phonons, permittivity and Born charges with their ground state (30 atoms, 36 k-points, further k-points of its own for the field's response): 64 s on 16 vCPUs (AMD EPYC).", "pydefect, finite-size charge corrections, 20 runs: 2 s each on 4 vCPUs, summing to 40 s.", "Its runs, timed or not, include those on the perfect crystal, and the semilocal search for the defect's structures."]}}